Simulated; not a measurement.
{"fragment": "Si2H6", "formula": "Si2H6", "covered_by": "iPr-amd*, 2 in the cell, or 1.3 a nm²", "abbreviations": {"iPr-amd": "N,N'-diisopropylacetamidinate, C8H17N2"}, "face": "CoSi(100)", "about": "Part of a network of reactions for the thermal atomic layer deposition of CoSi on itself. The slab was cut from the crystal at rev-vdW-DF2's lattice (a = 4.419 Å), and is 7.5 Å thick, with its lowest 50% of atoms held and Co and Si outermost. In rev-vdW-DF2 it had the lowest surface energy, by only 1 to 3%, of 29 endings of 6 low-index faces that aren't polar, each in its smallest cell, at chemical potentials midway between those of the film's equilibria with its two neighbouring solids. In rev-vdW-DF2's tests of this slab with Cl, CO and an adatom, a finer k-mesh than the energies' moved an energy of adsorption by up to 0.008 eV (0.5%), a wider cell (where the site was the same) by 0.005 eV (0.3%), and more held layers by 0.01 eV (0.7%), where the percentages are of those energies' mean size. The clean slab has no moment in rev-vdW-DF2, but r²SCAN+rVV10 has a magnetic state that is 20 meV an atom lower, which isn't used.", "method": "Plane-wave PAW DFT in our DFT code. rev-vdW-DF2 made the structures and vibrations, from starts that learned potentials proposed, and r²SCAN+rVV10, optB88-vdW and RPBE are single points on those structures. optB88-vdW is close kin to rev-vdW-DF2, so their agreement shows little. RPBE has no dispersion, so it binds large fragments too weakly, to the slab and to each other. A star marks what is adsorbed. Energies are electronic, with no zero-point energy unless they say so. PET-MAD ran with D3 dispersion. The slab is Co64Si64, with its lowest 64 atoms held, in a cell of 1.56 nm² by 27.5 Å, with a dipole correction. Its k-mesh is 2×2 shifted for structures and 2×2 shifted for energies, which are extrapolated from a Gaussian smearing of 0.2 eV. Each energy had a search for lower electronic states. rev-vdW-DF2's also tested for a magnet, and the other methods have spin only where it found one. In a bond or a structure the slab's atoms are marked (s) and the layer's (l), and z is from the slab's highest atom under the layer alone. Atoms count as bonded within 1.22 times the sum of their covalent radii plus 0.1 Å, and hollows of different stacking aren't told apart. Wavenumbers are with the slab held still, so by the reduced mass the stretch of a bond to one of its atoms is too low, by up to about half where that atom is much the lighter. The layer is held still too, so the stretch of a heavy atom's bond to one of its light atoms can be several times too low. The layer's copies are spectators, and whatever the equation names is added to them. Every structure has that same count, which stay whole on the slab but are arranged anew, and its energy is taken against the layer alone, as its own search arranged it, which needn't be the lowest way. What is added can squeeze the spectators into the rest of a small cell, which can cost more than on a wide face at this coverage. Only a metal atom that is added, bare or in a complex, may bond to spectators, and not if one of its ligands is their like. Any other bond to one counts as another species, and so as another step. Whether such a layer would form, or last at a process's temperature, isn't tested here.", "the_layer_alone_in_rev-vdW-DF2": {"copies_by_their_bonds": {"N to 1 Co; N to 1 Si": 2}}, "known_errors": ["Against 9 binding energies of H, O and small molecules on Ru, Rh and Ir, derived from measurements, the mean absolute error was 0.33 eV (29% of the mean size) in rev-vdW-DF2, 0.49 (43%) in r²SCAN+rVV10, 0.33 (29%) in optB88-vdW and 0.29 (25%) in RPBE. In rev-vdW-DF2, all of them were too strong. RPBE's error is mostly that of NH₃ and two alkanes, which it binds too weakly or not at all. In rev-vdW-DF2, 7 differences between them of over 0.2 eV (0.61 on average) were 25% off, and 100% had the right sign. So rev-vdW-DF2 missed our pass mark (0.2 eV and 25%, with differences under 50% off and 85% right in sign). Trends between faces are barely tested. No measured case had a halogen, a precursor or a large ligand, or was on Mo or a compound.", "That check is of clean faces. Among spectators only two values were checked, water's binding among O on Ru and CO's barrier to burning among O on Rh (with 0.44 of a layer, against the measured 0.5), and the mean absolute error was 0.18 eV (20% of the mean size) in rev-vdW-DF2, 0.33 (37%) in r²SCAN+rVV10, 0.18 (21%) in optB88-vdW and 0.27 (30%) in RPBE. These are too few for a pass.", "A lower arrangement may exist. A fragment that is no step's reactant has seldom had such a start.", "Of 161 random states and tops on covered faces, a search twice as long from another seed found one lower by over 0.1 eV for 29 (18%), by 1.12 eV at most, and only a higher one for 25. It found one for 1 of the 2 that had none.", "In 14 random cases with no spin in the narrower cells, VASP's r²SCAN+rVV10 gave the saddles' heights over their two ends within 0.008 eV of this program's on average (1.0% of their mean size), and 0.04 eV at worst."], "search": "The learned potential PET-MAD relaxed 56 starts, and then 32 changes to the lowest. The starts brought the free molecule down onto the layer or into a hole in it, or took its poses from the clean face, so a lower form may lie behind a barrier. Some were set aside, as it broke up (14 starts). Another learned potential relaxed the lowest again. DFT relaxed 5 of the proposed structures.", "reaction": "Si2H6(g) → Si2H6*", "its_energy_eV": {"covered": {"rev-vdW-DF2": -2.23, "r²SCAN+rVV10": -2.55, "optB88-vdW": -2.1, "RPBE": -0.72, "range": "1.83 eV, 96% of their mean size (0.45 eV without RPBE)", "signs": "agree"}, "clean": {"rev-vdW-DF2": -2.26, "r²SCAN+rVV10": -2.67, "optB88-vdW": -2.06, "RPBE": -1.33}}, "rise_from_the_clean_face_eV": {"rev-vdW-DF2": 0.03, "r²SCAN+rVV10": 0.12, "optB88-vdW": -0.04, "RPBE": 0.62, "range": "0.66 eV, 326% of their mean size (0.16 eV without RPBE)", "signs": "differ"}, "entrance": "PET-MAD pressed the molecule through the layer onto the slab and lifted it off in several ways, and DFT relaxed only the highest point of the lowest one or two, with the height of its centre held and springs that keep its bonds from stretching far, which can raise it. A point whose layer then moved by over 0.8 Å is passed over, so the easiest way in may be lower. It lay 6.6 Å from the slab, and at -0.16 eV against the free molecule in rev-vdW-DF2. So no clear barrier over the gas was seen, but the potential may hide one further in. The layer moved by up to 0.3 Å in that relaxation, so a point further in may lie higher.", "in_rev-vdW-DF2": {"bonded": "Si to 1 Co (×2); H to 1 Co (×2)", "bonded_on_the_clean_face": "Si to 1 Co and 1 Si (×2); H to 1 Co (×2)", "bonds_to_the_slab_Å": {"Si1–Co(s)": [2.29], "H2–Co(s)": [1.52], "Si5–Co(s)": [2.33], "H6–Co(s)": [1.52]}, "own_bonds_Å": {"Si1–H2": 1.8, "Si1–H3": 1.51, "Si1–H4": 1.51, "Si1–Si5": 2.41, "Si5–H6": 1.82, "Si5–H7": 1.51, "Si5–H8": 1.51}, "bader_charge_e": -0.18, "bader_charges_e": {"Si1": 1.56, "H2": -0.32, "H3": -0.65, "H4": -0.65, "Si5": 1.51, "H6": -0.31, "H7": -0.65, "H8": -0.66}, "work_function_eV": {"the_layer_alone": 3.44, "with_it": 3.66}, "wavenumbers_cm-1": "91 126 160 222 253 330 354 383 445 464 608 672 697 719 820 884 899 917 1828 1850 2021 2032 2047 2061", "to_the_nearest_spectators_Å": ["H7–H(l) 2.05", "H6–H(l) 2.27"], "structure_Å": "Si1 0.00 0.00 1.99; H2 1.00 1.32 1.27; H3 1.10 -0.43 2.94; H4 -0.79 0.99 2.81; Si5 -1.40 -1.96 1.96; H6 -2.98 -2.63 1.36; H7 -2.19 -1.73 3.23; H8 -0.52 -3.11 2.36; Co(s) 0.58 0.76 -0.09; Co(s) -2.49 -2.38 -0.06; H(l) -4.14 -1.45 3.81; H(l) -3.94 -3.70 3.12"}, "notes": ["Some of the clean face's values are from a cell of another width."], "doubts": ["Some of these results are doubtful; see the notes after them."], "notes_on_the_results": {"doubts": ["On PET-MAD 14 of 56 starts of Si2H6* broke up, so it may split where it reaches the slab, as most of those starts put it in a ready hole in the layer. Its state is only the lowest that stayed whole.", "In rev-vdW-DF2 1 of 3 starts of Si2H6* on the clean face didn't stay as they were. The lowest of those became SiH3SiH2* + H*, 0.05 eV above the given state, which may be short-lived.", "On PET-MAD 16 of 40 starts of Si2H6* on the clean face broke up, so it may split as it lands. Its state is only the lowest that stayed whole."]}, "run_times": ["a search for a fragment's layers with the learned potential PET-MAD (236 atoms): 4,004 s on 16 vCPUs (AMD EPYC).", "anneals by molecular dynamics, and relaxations with a learned potential, and not DFT (182 atoms): 47 s on one shared H100.", "relaxations with a learned potential, and not DFT, 2 runs (182 to 190 atoms): 2 to 3 s each on one shared H100.", "rev-vdW-DF2 relaxation of a slab in our DFT code, 9 runs (182 to 190 atoms): 256 to 1,137 s each on 16 vCPUs (AMD EPYC).", "rev-vdW-DF2 single point on a slab in our DFT code, with a search for lower electronic states, 7 runs (182 to 190 atoms): 48 to 4,195 s each on 16 vCPUs (AMD EPYC, Intel Xeon).", "a search for a fragment's poses with the learned potential PET-MAD (136 atoms): 817 s on 16 vCPUs (AMD EPYC).", "a search for a fragment's poses among spectators with the learned potential PET-MAD (190 atoms): 2,536 s on 16 vCPUs (AMD EPYC).", "r²SCAN+rVV10 single point on a slab in our DFT code, with a search for lower electronic states, 4 runs (182 to 190 atoms): 302 to 545 s each on 16 vCPUs (AMD EPYC).", "optB88-vdW single point on a slab in our DFT code, with a search for lower electronic states, 4 runs (182 to 190 atoms): 57 to 212 s each on 16 vCPUs (AMD EPYC, Intel Xeon).", "RPBE single point on a slab in our DFT code, with a search for lower electronic states, 4 runs (182 to 190 atoms): 49 to 107 s each on 16 vCPUs (AMD EPYC, Intel Xeon).", "rev-vdW-DF2 force constants of an adsorbate by finite differences in our DFT code, 2 runs (190 atoms): 755 to 809 s each on 16 vCPUs (AMD EPYC).", "rev-vdW-DF2 relaxation with a molecule's height held in our DFT code, with the learned potential PET-MAD choosing the steps, 2 runs (190 atoms): 199 to 567 s each on 16 vCPUs (AMD EPYC, Intel Xeon)."]}